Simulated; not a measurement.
{"formula": "K3(CO3)F", "space_group": "R-3c", "property": "Seebeck coefficient against doping and temperature", "of": {"carriers": "electrons"}, "method": {"name": "Boltzmann equation at a constant relaxation time, on HSE06's bands with spin–orbit coupling, as our own script fitted them to its levels and r²SCAN's", "program": "The DFT code and BoltzTraP2 26.3.1", "known_error": "In our only tests with gaps over 1 eV in r²SCAN, on three oxides and TiCoSb, whose gaps reach 2.2 eV, it fell short of all 14 measured coefficients, typically by a third."}, "notes": ["BoltzTraP2 interpolated the bands from 48 k-points that symmetry leaves distinct, and misses further points near the edges by about 1 meV.", "Each mass is that of one parabolic band with as many electrons and the same conductivity or Seebeck coefficient.", "The values without an axis are for grains of all orientations side by side.", "While one sign of carrier conducts, the coefficient depends on how the relaxation time changes with energy, and not on its length. The second set of values has scattering in proportion to the density of states, which in doped crystals missed measurements by more, nearly always falling short, and sometimes had the wrong sign.", "The highest power factor is sought among the dopings of 10¹⁷ to 10²¹ per cm³ that give the coefficient the carriers' own sign, and leave the Fermi level within 0.5 eV of the gap.", "Doping only moves the Fermi level in the static crystal's bands, which is crude at 10²¹ per cm³. Phonon drag and polarons are left out, and whether the crystal can be so doped or so heated isn't calculated.", "The remaining notes are on the crystal's structure and ground state.", "The gap in r²SCAN is typically 20 to 30% too narrow, by our tests."], "caution": "Some of these results are doubtful; see the notes after them.", "structure": {"cell": {"a": 7.421, "c": 16.106}, "sites": [["K", "18e", 0.4305, 0, 0.25], ["C", "6a", 0, 0, 0.25], ["O", "18e", 0.8254, 0, 0.25], ["F", "6b", 0, 0, 0]], "relaxed_in": "r²SCAN", "starting_structure": "a measured one from the Crystallography Open Database"}, "values": {"net_doping_per_cm3": [1e+18, 1e+19, 1e+20, 1e+21], "seebeck_coefficient_microvolt_per_K": {"300 K": [-423, -231, -79, null], "600 K": [-513, -317, -138, null], "900 K": [-566, -369, -182, null]}, "seebeck_coefficient_with_scattering_by_density_of_states_microvolt_per_K": {"300 K": [-373, -187, -54, null], "600 K": [-466, -271, -102, null], "900 K": [-518, -322, -141, null]}, "seebeck_coefficient_by_axis_microvolt_per_K": {"a": {"300 K": [-423, -231, -78, null], "600 K": [-513, -317, -138, null], "900 K": [-566, -369, -182, null]}, "c": {"300 K": [-424, -232, -79, null], "600 K": [-514, -318, -139, null], "900 K": [-567, -370, -183, null]}}, "conductivity_over_relaxation_time_1e18_per_ohm_m_s": {"300 K": [0.048, 0.48, 4.7, null], "600 K": [0.047, 0.47, 4.7, null], "900 K": [0.047, 0.47, 4.6, null]}, "conductivity_over_relaxation_time_by_axis_1e18_per_ohm_m_s": {"a": {"300 K": [0.046, 0.46, 4.5, null], "600 K": [0.045, 0.45, 4.4, null], "900 K": [0.044, 0.44, 4.4, null]}, "c": {"300 K": [0.053, 0.53, 5.2, null], "600 K": [0.052, 0.52, 5.1, null], "900 K": [0.051, 0.51, 5.1, null]}}, "fermi_level_above_the_conduction_band_bottom_eV": {"300 K": [-0.06, 0.01, 0.13, null], "600 K": [-0.18, -0.05, 0.11, null], "900 K": [-0.32, -0.13, 0.08, null]}, "conductivity_mass_in_electron_masses": {"300 K": [0.58, 0.59, 0.6, null], "600 K": [0.59, 0.6, 0.6, null], "900 K": [0.6, 0.61, 0.61, null]}, "seebeck_mass_in_electron_masses": {"300 K": [0.58, 0.58, 0.59, null], "600 K": [0.58, 0.58, 0.59, null], "900 K": [0.59, 0.59, 0.59, null]}, "highest_power_factor_over_relaxation_time_1e10_W_per_m_K2_s": {"300 K": 3.2, "600 K": 8.9, "900 K": 16}, "doping_at_that_power_factor_per_cm3": {"300 K": 4e+19, "600 K": 1e+20, "900 K": 2e+20}, "seebeck_coefficient_at_that_power_factor_microvolt_per_K": {"300 K": -130, "600 K": -133, "900 K": -131}, "gap_of_these_bands_eV": 5.87}, "ground_state": {"method": "r²SCAN", "program": "dft", "energy_above_hull_meV_per_atom": 3, "magnetic_order": "none"}, "notes_on_the_results": {"notes": ["The bands are r²SCAN's, corrected by a fit to HSE06's own levels at 35 k-points. Near the edges the fit misses a point that is left out of it by about 1 meV, on average.", "The bands have a gap of 5.87 eV, against a gap of 4.68 eV in r²SCAN with spin–orbit coupling.", "Within 0.3 eV of their bottom, the conduction bands have minima at Γ (one valley).", "A null Seebeck coefficient at one doping is where the Fermi level would lie over 0.5 eV beyond the gap, which wasn't calculated."]}, "run_times": {"this_property": ["r²SCAN+SOC single point with band energies, 3 runs (16 atoms, 50 k-points): from 8 s (bands at 26 k-points) to 30 s (bands at 46 k-points) on 16 vCPUs, summing to 46 s.", "Gaussian-process model of a hybrid's correction to the bands, 3 runs: 1 to 2 s each on 4 vCPUs (AMD EPYC), summing to 5 s.", "HSE06+SOC single point with band energies, 2 runs (16 atoms, 16 k-points, light settings): 3.1 min (bands at 13 k-points) and 5.8 min (bands at 18 k-points) on 16 vCPUs.", "BoltzTraP2, band interpolation and Boltzmann transport (16 atoms, 3 bands, 48 irreducible k-points): 4 s on 4 vCPUs (AMD EPYC).", "BoltzTraP2, band interpolation and search for valleys (16 atoms, 3 bands, 48 irreducible k-points): 3 s on 4 vCPUs (AMD EPYC).", "Together these used 2.6 vCPU-hours."]}}